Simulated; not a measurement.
{"formula": "Co24Pt5", "space_group": "I-43m", "property": "Bader charges", "method": {"name": "r²SCAN, with Bader's analysis of the density", "program": "our DFT code", "known_error": "In our tests on over 100 crystals, our DFT code's and VASP's mean charges of an element differed by 0.01 e in the median, and by about 0.3 e at most, in perchlorates, where our DFT code's match a calculation with all the electrons."}, "notes": ["Sites are numbered by element in the order of the structure's list, and are given only where an element's atoms differ by 0.05 e or more.", "A Bader charge is not an oxidation state: in a salt it's usually smaller, and in an alloy it also counts how the atoms share the space.", "Our own script averages the atoms' charges, and gives any maximum of the density on a bond between two like atoms of a non-metal or metalloid to those atoms.", "Electrons between the atoms, as in an electride, count as an atom's unless the density has a maximum there.", "The values leave out spin–orbit coupling.", "The remaining notes are on the crystal's structure and ground state.", "r²SCAN puts the magnetic metals Cr, Fe and Co too low in energy beside many of their compounds, so one that has been made can seem unstable, most of all where that element is among its competing phases.", "r²SCAN can give a metal moments that are too large, or that the real one lacks, and can choose the wrong order."], "structure": {"cell": {"a": 8.771}, "sites": [["Co", "24g", 0.0913, 0.0913, 0.2823], ["Co", "24g", 0.1422, 0.1422, 0.5293], ["Pt", "2a", 0, 0, 0], ["Pt", "8c", 0.3143, 0.3143, 0.3143]], "relaxed_in": "r²SCAN", "starting_structure": "a calculated one from the Alexandria database"}, "values": {"mean_charges_e": {"Co": 0.15, "Pt": -0.72}, "charges_of_unlike_sites_e": {"Pt1": -0.55, "Pt2": -0.76}, "mean_basin_volumes_Å3": {"Co": 10.5, "Pt": 17.0}}, "ground_state": {"method": "r²SCAN", "program": "our DFT code", "energy_above_hull_meV_per_atom": 43, "magnetic_order": "ferromagnetic"}, "run_times": {"this_property": ["Our DFT code, r²SCAN single point with Bader charges (29 atoms, 7×7×7 k-mesh, spin-polarised): 4.8 min on 16 vCPUs (Intel Xeon)."]}}